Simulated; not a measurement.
{"formula": "Cu2ZnSnS4", "space_group": "I-42m", "property": "doping limits", "method": {"name": "r²SCAN supercells of the charged native defects, at one k-point, corrected for their size, and set against HSE06's band edges", "program": "VASP 6.6.1, with our DFT code for the band edges and the permittivity, and pydefect 0.10.1 for the correction", "known_error": "Where two crystals' limits differed by 0.75 eV or more, the one with the lower value had reached the higher measured carrier density in 26 of 26 p-type pairs, mostly against three oxides, and 36 of 47 n-type ones, and in wide gaps the limits can be too hopeful by 0.7 eV or more."}, "notes": ["The limits are from vacancies of Cu, Zn, Sn and S; interstitial Cu, Zn, Sn and S; the antisites S on Cu, S on Zn, S on Sn, Cu on S, Zn on S, Zn on Cu, Sn on Cu, Sn on Zn, Cu on Zn, Cu on Sn, Zn on Sn and Sn on S. Net charges are in brackets, with any spin. With its electrons paired, each is taken at its usual charges, or, if it has none, at growing charges of both signs, up to one that is too great for it, and beyond 4 only as far as its ions' full charges lead. Unpaired electrons are tried where one of those states has a level for them. A listed state needn't be the defect's stable one anywhere in the gap, and at a high charge may include carriers that the host traps beside it. The supercell has 48 atoms, and its images lie 10.1 Å apart. There, at one mean-value k-point, away from Γ, VASP relaxed 72 defect structures with PBEsol, and then, with r²SCAN, each defect's best at each charge that it held. A relaxation stops, often at its first step in the second functional, once it is predicted to gain under 4 meV more in the first or 8 meV in the second, and that gain is counted. One that runs out of steps may have up to 50 meV left. The size correction (after Kumagai and Oba) uses a static permittivity of 10.5 to 11.2 by axis, from our DFT code's perturbation theory with r²SCAN. That functional gives this crystal a direct gap of only 0.33 eV, so the permittivity is a rough one, from a coarse k-mesh that avoids the points of high symmetry.", "A limit is the Fermi level at which the first of these native defects costs nothing, and says nothing of whether a dopant dissolves or is shallow.", "The remaining notes are on the crystal's structure and ground state.", "r²SCAN puts Cu's and Ag's filled d levels too high, so such a compound's gap is typically 0.6 to 1.1 eV too narrow, and can close."], "caution": "Some of these results are doubtful; see the notes after them.", "structure": {"cell": {"a": 5.404, "c": 10.855}, "sites": [["Cu", "4d", 0, 0.5, 0.25], ["Zn", "2a", 0, 0, 0], ["Sn", "2b", 0, 0, 0.5], ["S", "8i", 0.2424, 0.2424, 0.1328]], "relaxed_in": "r²SCAN", "starting_structure": "a calculated one from the Materials Project"}, "values": {"host_band_gap_eV": 1.16, "p_type_limit_above_valence_band_eV": 0.18, "n_type_limit_below_conduction_band_eV": 0.39, "growth_for_these_limits": "the best for each doping"}, "ground_state": {"method": "r²SCAN", "program": "our DFT code", "energy_above_hull_meV_per_atom": 5, "magnetic_order": "none"}, "notes_on_the_results": {"notes": ["Aligned by the mean electrostatic potential, HSE06's valence-band top lies 0.68 eV below r²SCAN's, and its conduction-band bottom 0.12 eV above r²SCAN's, whose gap is 0.35 eV with the supercell's settings. These values leave out spin–orbit coupling, which hardly changes the ground state's gap. The chemical potentials are bounded by the crystal's competing phases, calculated in our DFT code with r²SCAN at 0 K. Any lower form of its own formula is ignored. These energies put the crystal 5 meV per atom above its competing phases of other formulas, which is within the functional's error, so it is taken as level with them, which narrows the chemical potentials' range or fixes them.", "p-type limit: 0.18 eV, counted from the valence-band top into the gap. With the Fermi level there, Zn on Cu (+) costs nothing. By HSE06's edges that is too near the edge to tell whether p-type doping is hindered. This is with chemical potentials, counted from the elements at 0 K, of −0.33 eV for Cu, −1.46 eV for Zn, −0.47 eV for Sn and −0.50 eV for S, in equilibrium with solid SnS from the Materials Project, solid ZnS from the Materials Project, solid Cu₃SnS₄ from Alexandria and solid Sn₂S₃ from the Materials Project. The limit depends on how stable solid Cu₃SnS₄ really is, for which only a predicted structure was used.", "In that growth, with the Fermi level at the valence-band top, the formation energies, in the order in which the donors would pin it, are −0.18 eV for Zn on Cu (+), 0.06 eV for Sn on Zn (2+), 1.02 eV for Sn on Cu (3+), 1.13 eV for Sn on Cu (2+, spin 1/2), 0.61 eV for Sn on Zn (+, spin 1/2), 1.84 eV for interstitial Zn (2+), 0.96 eV for interstitial Cu (+), 1.42 eV for Sn on Cu (+), 5.79 eV for interstitial Sn (4+), 3.40 eV for interstitial Sn (2+), 4.16 eV for Zn on S (2+), 2.10 eV for Cu on S (+), 2.57 eV for interstitial Zn (+, spin 1/2), 2.88 eV for S on Cu (+), 3.10 eV for S on Sn (+, spin 1/2), 3.15 eV for S on Zn (+, spin 1/2), 3.72 eV for Zn on S (+, spin 1/2) and 3.88 eV for interstitial Sn (+, spin 1/2). Where a defect costs more at a greater charge, by these energies it never takes that charge with the Fermi level in the gap. Zn on Cu (+) has 4 S at 2.33 Å, where Cu had 4 S at 2.30 Å.", "n-type limit: 0.39 eV, counted from the conduction-band bottom into the gap. With the Fermi level there, Cu on Zn (−) costs nothing. This is in the same growth.", "In that growth, with the Fermi level at the conduction-band bottom, the formation energies, in the order in which the acceptors would pin it, are −0.39 eV for Cu on Zn (−), −0.06 eV for the Cu vacancy (−), 0.20 eV for the Zn vacancy (2−), 0.30 eV for Zn on Sn (2−), 0.85 eV for Cu on Sn (2−, spin 1/2), 0.46 eV for Zn on Sn (−, spin 1/2), 1.44 eV for Cu on Sn (3−), 3.67 eV for the Sn vacancy (4−), 2.88 eV for the Sn vacancy (3−, spin 1/2), 1.09 eV for the Zn vacancy (−, spin 1/2), 3.42 eV for Cu on S (3−), 2.57 eV for the S vacancy (2−), 5.90 eV for Zn on S (4−), 3.07 eV for Cu on S (2−, spin 1/2), 5.01 eV for Zn on S (3−, spin 1/2), 3.68 eV for interstitial S (2−), 3.84 eV for Sn on S (2−, spin 1), 4.06 eV for Zn on S (2−), 2.11 eV for the S vacancy (−, spin 1/2), 2.51 eV for Cu on S (−), 2.99 eV for Sn on S (−, spin 1/2), 3.19 eV for interstitial S (−, spin 1/2) and 3.98 eV for Zn on S (−, spin 1/2). Where a defect costs more at a greater charge, by these energies it never takes that charge with the Fermi level in the gap. Cu on Zn (−) has 4 S at 2.29 Å, where Zn had 4 S at 2.35 Å.", "The S vacancy (2+), the S vacancy (+), interstitial Sn (3+), S on Cu (3+), S on Cu (2+), S on Zn (4+), S on Zn (2+), S on Zn (3+), S on Sn (2+), Cu on S (3+), Cu on S (2+), Zn on S (4+) and Zn on S (3+) are left out, since each doesn't hold that charge here, and takes electrons from the valence band or from distant atoms. Whether a defect holds a charge was tested only in PBEsol or r²SCAN, so a state that is left out might be held with the Fermi level between r²SCAN's band edge and HSE06's. The p-type limit lies beyond r²SCAN's own band edge, so such a state could pin the Fermi level sooner. A hole or an electron in a wide orbital that is made of a band's own states is taken to move with that band's edge from r²SCAN to HSE06. The formation energies above include that change, which is 1.36 eV for interstitial Sn (4+), 0.68 eV for S on Zn (+, spin 1/2), 1.36 eV for Zn on S (2+), 0.68 eV for Zn on S (+, spin 1/2), 0.12 eV for the S vacancy (−, spin 1/2), 0.68 eV for the Zn vacancy (−, spin 1/2), 0.12 eV for Zn on S (3−, spin 1/2) and 0.12 eV for Sn on S (2−, spin 1).", "Another form of this crystal is 3 meV per atom lower, so this one may be unstable to a distortion that this supercell can't hold."]}, "run_times": {"this_property": ["Our DFT code, HSE06 single point with band energies (8 atoms, 5×5×5 k-mesh, bands at 1 k-point): 46 s on 16 vCPUs (AMD EPYC).", "Our DFT code, r²SCAN single point with band energies (8 atoms, 147 k-points, bands at 4 k-points): 7 s on 4 vCPUs (AMD EPYC).", "Our DFT code, r²SCAN DFPT permittivity and Born charges with their ground state (8 atoms, 75 k-points): 5.6 min on 4 vCPUs (AMD EPYC).", "Our DFT code, r²SCAN DFPT Γ-point phonons with their ground state (8 atoms, 75 k-points): 5.6 min on 16 vCPUs (AMD EPYC).", "pydefect, finite-size charge corrections, 115 runs: 1 to 4 s each on 4 vCPUs, summing to 4.2 min.", "Its runs, timed or not, include those on the perfect crystal, and any on an element, but not those behind its hull of competing phases."]}}